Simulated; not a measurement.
{"formula": "ZnZr(SO4)3", "space_group": "R3c", "property": "surface energy and band edges", "of": {"face": "(1 1 -2 0)", "termination": "4 O, with S at 0.85 Å and S at 1.36 Å beneath it as cut"}, "method": {"name": "r²SCAN on a slab, with HSE06 for the band edges that are marked so", "program": "dft", "known_error": "In our tests on ten faces, ionisation energies were on average 0.4 eV off in HSE06 and 0.8 in r²SCAN, and up to 1.1 and 1.7 too low (MgO), and seven faces' affinities 0.3 and 0.4 eV off on average, and up to 0.9 and 1.2; the surface energy is untested."}, "notes": ["The band edges are the crystal's own, and leave out the face's states in the gap.", "The cut isn't flat, but goes round some atoms.", "The slab is bare and stoichiometric. A learned potential (PET-OMat) chose its cut and starting positions, from which r²SCAN relaxed it, with its middle held. A reconstruction may have been missed.", "The remaining notes are on the crystal's structure and ground state.", "The gap in r²SCAN is typically 20 to 30% too narrow, by our tests."], "caution": "Some of these results are doubtful; see the notes after them.", "values": {"surface_energy_J_per_m2": 0.7, "ionisation_energy_eV": 9.77, "electron_affinity_eV": 5.1, "ionisation_energy_hse06_eV": 10.74, "electron_affinity_hse06_eV": 4.83, "gap_at_face_eV": 2.89, "filled_surface_states_above_valence_top_eV": 1.77, "tensile_surface_stress_averaged_over_directions_N_per_m": 0.8, "outer_atoms_move_out_from_slab_middle_A": {"O": {"least": -0.66, "greatest": 0.0}}}, "structure": {"cell": {"a": 8.74, "c": 22.583}, "sites": [["Zn", "6a", 0, 0, 0.0005], ["Zr", "6a", 0, 0, 0.2105], ["S", "18b", 0.0121, 0.2945, 0.1021], ["O", "18b", 0.0285, 0.2083, 0.7615], ["O", "18b", 0.0384, 0.2132, 0.0501], ["O", "18b", 0.1534, 0.4644, 0.8222], ["O", "18b", 0.1598, 0.4693, 0.112]], "relaxed_in": "r²SCAN", "starting_structure": "a calculated one from the Materials Project", "slab": {"atoms": 170, "thickness_A": 21.8, "surface_cell": {"a": 9.06, "b": 12.59, "gamma": 87.1}}}, "ground_state": {"method": "r²SCAN", "program": "dft", "energy_above_hull_meV_per_atom": 0, "magnetic_order": "none"}, "notes_on_the_results": {"notes": ["Relaxing moves O atoms by up to 1.1 Å, so the values are of a face that has rearranged, and may no longer end as it was cut.", "The cut breaks 3.5 Zn–O (2.05 Å) and 3.5 Zr–O (2.06 to 2.09 Å) bonds per nm², for the two new faces together."]}, "run_times": {"this_property": ["The learned potential PET-OMat, first guess at the structure, which DFT may not use (34 atoms): 9 s on 4 vCPUs (Intel Xeon).", "The learned potential PET-OMat, screening and relaxations of candidate slabs, 7 runs: from 11 s (at most 128 atoms) to 13 min (at most 128 atoms, 8 faces) on 16 vCPUs, summing to 45 min.", "r²SCAN single point, 15 runs: from 23 s (102 atoms, 2 k-points, cell with vacuum) to 35 min (204 atoms, 20 k-points, cell with vacuum) on 16 vCPUs (Intel Xeon), summing to 81 min.", "r²SCAN single point, 5 runs (34 atoms, 36 k-points): 47 to 89 s each on 4 vCPUs (Intel Xeon), summing to 5.5 min.", "r²SCAN relaxation in a fixed cell, 2 runs (4 k-points, cell with vacuum): 4.0 min (102 atoms, 12 steps) and 14 min (170 atoms, 17 steps) on 16 vCPUs (Intel Xeon).", "r²SCAN single point with band energies (170 atoms, 6 k-points, bands at 14 k-points, cell with vacuum): 4.8 min on 16 vCPUs (Intel Xeon).", "r²SCAN single point with band energies (34 atoms, 16 k-points, bands at 1 k-point): 19 s on 4 vCPUs (Intel Xeon).", "HSE06 single point, 2 runs: 37 s (34 atoms, 16 k-points) and 3.4 min (102 atoms, 2 k-points, cell with vacuum) on 16 vCPUs (Intel Xeon).", "Together these used 41 vCPU-hours.", "These runs were for 5 cuts of its faces together."]}}